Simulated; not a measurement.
{"formula": "NaBaFeAmO6", "space_group": "F-43m", "property": "magnetic ground state among collinear orders", "method": {"name": "r²SCAN+U (U = 2.5 eV on Fe)", "program": "dft", "known_error": "On oxides and halides with a U in our tests, it told rightly whether a magnet has a net moment or is an antiferromagnet in 158 of 184, missed measured ordered moments by 0.3 μB on average, and gave an order to 10 of 11 that really have none."}, "notes": ["The moments are spins alone, and a site's is that within a sphere whose radius is about 0.4 of its atom's shortest bond.", "The values with spin–orbit coupling rest on a further run, with no atom moved and the spins started along c. All the others leave it out.", "Nearly all the compounds of Am from which the hull is built are copies of like elements' compounds, so a missing competing phase is likelier than usual.", "A partly filled 5f shell has several states in r²SCAN, and a calculation can end in one that is up to 0.1 eV per atom above the lowest, with another gap and another ranking of the magnetic orders. In our tests against measurement, r²SCAN bound trivalent americium too weakly, by about 0.8 eV for each Am atom, and tetravalent by 0.4. So it can make americium divalent where it really isn't.", "The moments on americium are the spins alone, without the orbital moment. In trivalent americium, the usual kind, the orbital moment cancels the spin, so americium may really have no moment.", "The fillings of the 5f orbitals in these states weren't compared, so some of the difference between them may not be a coupling of the spins.", "r²SCAN puts the filled 5f levels of americium too high and the empty ones too low, so the real gap may be much wider than r²SCAN's, as it was by 1.5 to 2 eV in our tests of three dioxides."], "caution": "Some of these results are doubtful; see the notes after them.", "values": {"magnetic_order": "ferromagnetic", "kind_of_order_is_decided_in_this_method": true, "net_moment_μB_per_formula_unit": 8.0, "magnetisation_T": 0.69, "site_moments_μB": {"Fe": 3.8, "Am": 3.54, "O": [0.04, -0.09]}, "with_spin_orbit": {"sizes_of_spin_moments_μB": {"Fe": 3.81, "Am": 3.31}, "net_spin_moment_μB_per_formula_unit": 7.86}, "without_it_on_the_same_k_points": {"sizes_of_spin_moments_μB": {"Fe": 3.8, "Am": 3.54}, "net_spin_moment_μB_per_formula_unit": 8.0}, "list_of_orders_from_another_structure_or_filling": [{"order": "parallel spins", "energy_meV_per_magnetic_atom": 0}, {"order": "spins opposed in none of the Am–Fe pairs at 4.06 Å and all at 4.09 Å", "energy_meV_per_magnetic_atom": 39}, {"order": "spins opposed in half of the Am–Fe pairs at 4.06 Å and none at 4.09 Å", "energy_meV_per_magnetic_atom": 105}, {"order": "spins opposed in half of the Am–Fe pairs at 4.06 Å and all at 4.09 Å", "energy_meV_per_magnetic_atom": 146}, {"order": "Am opposed to Fe (spins opposed in all of the Am–Fe pairs at 4.06 Å and all at 4.09 Å)", "energy_meV_per_magnetic_atom": 264}]}, "structure": {"cell": {"a": 8.146}, "sites": [["Na", "4a", 0, 0, 0], ["Ba", "4b", 0.5, 0.5, 0.5], ["Fe", "4c", 0.25, 0.25, 0.25], ["Am", "4d", 0.75, 0.75, 0.75], ["O", "24g", 0.0049, 0.25, 0.25]], "relaxed_in": "r²SCAN+U (U = 2.5 eV on Fe)", "starting_structure": "a guess, made by putting other elements into another crystal's structure, with its cell estimated from like compounds, by learned potentials and a fit to DFT's volumes"}, "ground_state": {"method": "r²SCAN+U", "program": "dft", "energy_above_hull_meV_per_atom": 64}, "notes_on_the_results": {"notes": ["By their coarse meshes of k-points, the list's energies can be several meV off.", "The runs in the list of orders had another structure, spin state or filling of the orbitals than the ground state, so their energies don't measure the coupling of its spins.", "The pairs that O bridges at over 140° are Am–O–Fe at 4.07 Å (180°).", "This is the lowest state found from 21 collinear starts. The list's distances and energies, per Fe or Am atom, are from rougher runs with fewer k-points, on one structure close to the final one. With the two compared states relaxed and with the full k-points, the best other state (spins opposed in 1/4 of the pairs at 4.06 Å and none at 4.09 Å) lies 21 meV per Fe or Am atom higher. The list leaves out further states, from +218 up.", "Parallel spins gain 52 meV per Fe or Am atom on leaving the crystal's symmetry, under which the electrons share a degenerate level's orbitals equally. That comes from filling some of those orbitals rather than others, together with the distortion, and mostly from the filling if the atoms hardly move.", "A distortion to a lower symmetry strains the crystal by up to 0.4% and shifts atoms by up to 0.07 Å, which is averaged out in the structure that is given. Before that averaging, Am has 6 O (4 at 2.04 and 2 at 2.15 Å); Fe has 6 O (2 at 1.94 and 4 at 2.02 Å).", "The electrons with a U may settle in several states, and this is the lowest that a search found in this cell."]}}